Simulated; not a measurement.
{"material": "amorphous Zr₀.₇Y₀.₃O₁.₈₅ on Ge", "family": "amorphous insulators on silicon, germanium and other cubic channels", "design": {"channel": "Ge", "host": "Zr", "guest": "Y", "share": 0.3, "nitrogen": 0}, "what": "one cell of amorphous Zr₀.₇Y₀.₃O₁.₈₅", "formula": "Y10Zr24O63", "method": "Quenched from the melt with the learned potential PET-MAD, which also gave the vibrations, and relaxed with its cell in r²SCAN (our DFT code). The gap with vibrations is from one snapshot, so its difference from the gap at rest is noisy. A gap is at Γ. It passes over one filled level for every 20 anions, and up to as many empty ones that are spread over fewer than ten atoms. The optical permittivity is from r²SCAN in VASP.", "check_against_measurements": {"summary": "This method failed its check, against internal photoemission from one group on 12 channels and photoemission from seven groups on silicon. Between channels, a change in the insulator's conduction edge over the channel's valence edge was 0.68 eV off (root mean square), where 0.5 was allowed and predicting no change gives 0.70. A change of insulator was 0.69 eV off for electrons, against 0.64, and 0.87 for holes, against 0.92. Without silica, both were about twice as far off as predicting no change. Against internal photoemission, the conduction edges of insulators other than silica lay 0.5 eV too low on silicon, on average, and 0.5 eV too high on germanium. Barriers for holes were 0.7 eV too high on average, and Al₂O₃'s and HfO₂'s on silicon 0.9 to 2.3 eV too high. Nine of the alloy channels weren't compared, SiGe among them. The channel's gap, which the barrier for electrons subtracts, is unchecked, as are the density, the permittivity and the bonds.", "properties": {}}, "caveats": ["By our own rule, a cell is partly crystallised if its cations' strongest Bragg peak is over half a perfect crystal's. Glassy ones have 0.15 to 0.4 of it, and some lie between.", "The hybrid's gaps of these glasses can miss those of real films by about 2 eV either way. Silica's is 9.9 eV against a measured 8.9 (Afanas'ev and Stesmans, 2000)."], "quench_ps": 14.1, "partly_crystallised": true, "density_g_cm3": 5.182, "optical_permittivity_zz": 4.272, "gap_ev": {"r2scan": 4.272, "hse06": 5.338, "dielectric_dependent_pbe0": 5.955, "dielectric_dependent_pbe0_with_vibrations": 5.87}, "cations": {"Y": {"anions_around": 7.0, "median_bond_angstrom": 2.328}, "Zr": {"anions_around": 6.25, "median_bond_angstrom": 2.122}}, "largest_force_left_ev_angstrom": 0.038, "structure_from_learned_potential": {"lattice_angstrom": [[10.954, 0.0, 0.0], [0.0, 10.954, 0.0], [0.0, 0.0, 10.954]], "sites_fractional": [["Zr", 0.217, 0.6689, 0.2607], ["O", 0.6878, 0.1189, 0.0727], ["Zr", 0.899, 0.5871, 0.6834], ["O", 0.5799, 0.3597, 0.0604], ["O", 0.7421, 0.2125, 0.5859], ["O", 0.977, 0.1371, 0.4947], ["Y", 0.9715, 0.4668, 0.2202], ["Y", 0.6858, 0.2803, 0.2236], ["Zr", 0.3703, 0.2511, 0.6298], ["Zr", 0.8038, 0.7181, 0.1174], ["Zr", 0.453, 0.9501, 0.7412], ["Zr", 0.8729, 0.8407, 0.8569], ["Zr", 0.4271, 0.4536, 0.1119], ["O", 0.6768, 0.5981, 0.043], ["O", 0.835, 0.9031, 0.5765], ["O", 0.3001, 0.8783, 0.627], ["O", 0.6255, 0.8997, 0.4434], ["O", 0.1449, 0.5465, 0.1334], ["Y", 0.0685, 0.9347, 0.1673], ["O", 0.1876, 0.7758, 0.1007], ["O", 0.1547, 0.844, 0.3357], ["O", 0.916, 0.5716, 0.043], ["O", 0.5891, 0.6471, 0.4522], ["O", 0.9525, 0.2124, 0.7244], ["Zr", 0.2497, 0.177, 0.9447], ["O", 0.2346, 0.2833, 0.7681], ["Zr", 0.1437, 0.8053, 0.7082], ["O", 0.8986, 0.8606, 0.2592], ["O", 0.0691, 0.2346, 0.9454], ["Zr", 0.5659, 0.1882, 0.9446], ["O", 0.8293, 0.6626, 0.5134], ["O", 0.4641, 0.0933, 0.6107], ["O", 0.6482, 0.5009, 0.809], ["O", 0.0772, 0.919, 0.5539], ["O", 0.3066, 0.0257, 0.843], ["Zr", 0.307, 0.8799, 0.9853], ["O", 0.3014, 0.6344, 0.4235], ["O", 0.5573, 0.8046, 0.6899], ["O", 0.4737, 0.3032, 0.7931], ["O", 0.1482, 0.5012, 0.8701], ["Zr", 0.7609, 0.4535, 0.9658], ["O", 0.4265, 0.5631, 0.9533], ["O", 0.0136, 0.4265, 0.6176], ["O", 0.732, 0.8137, 0.9669], ["Y", 0.6112, 0.0957, 0.4689], ["O", 0.771, 0.4534, 0.5895], ["O", 0.3383, 0.3645, 0.2622], ["Y", 0.4393, 0.4877, 0.4202], ["O", 0.2078, 0.0298, 0.0561], ["O", 0.9625, 0.8021, 0.0253], ["Zr", 0.9015, 0.2937, 0.5204], ["O", 0.041, 0.9332, 0.7819], ["O", 0.6696, 0.8322, 0.1985], ["O", 0.0648, 0.6094, 0.3533], ["O", 0.4151, 0.1415, 0.0459], ["O", 0.8235, 0.6027, 0.2693], ["O", 0.057, 0.6766, 0.5999], ["Zr", 0.2425, 0.9661, 0.4676], ["O", 0.8281, 0.3689, 0.3613], ["O", 0.8966, 0.4565, 0.8269], ["O", 0.405, 0.6119, 0.2169], ["O", 0.7731, 0.7153, 0.7441], ["Zr", 0.0878, 0.6494, 0.9822], ["O", 0.3976, 0.9416, 0.3741], ["Zr", 0.7701, 0.9935, 0.198], ["Zr", 0.3296, 0.4622, 0.8357], ["Zr", 0.3868, 0.0575, 0.2138], ["O", 0.5709, 0.0572, 0.8284], ["Y", 0.5906, 0.6918, 0.8752], ["Zr", 0.2189, 0.2626, 0.3643], ["O", 0.7199, 0.2777, 0.8665], ["Y", 0.5106, 0.787, 0.3048], ["O", 0.839, 0.3394, 0.0933], ["Y", 0.9746, 0.786, 0.4334], ["O", 0.292, 0.3661, 0.4991], ["Y", 0.8724, 0.1603, 0.9479], ["O", 0.2168, 0.0894, 0.2892], ["O", 0.4559, 0.8381, 0.8961], ["Zr", 0.6505, 0.3505, 0.6986], ["O", 0.4116, 0.8899, 0.1439], ["O", 0.5152, 0.1563, 0.2989], ["O", 0.0689, 0.3545, 0.3702], ["O", 0.9191, 0.0493, 0.1045], ["O", 0.3145, 0.3496, 1.0], ["O", 0.3197, 0.524, 0.6699], ["Zr", 0.6873, 0.7839, 0.5668], ["O", 0.9942, 0.6941, 0.8137], ["O", 0.2467, 0.1448, 0.5195], ["O", 0.7565, 0.1139, 0.3254], ["Zr", 0.9435, 0.0344, 0.6477], ["Zr", 0.7329, 0.5276, 0.4079], ["Y", 0.1652, 0.5256, 0.5231], ["O", 0.217, 0.756, 0.872], ["O", 0.8339, 0.0144, 0.8145], ["O", 0.5973, 0.4436, 0.3066], ["O", 0.5218, 0.3444, 0.5592], ["Zr", 0.0514, 0.3492, 0.7959]]}, "structure_after_r2scan": {"lattice_angstrom": [[11.131, -0.282, -0.293], [-0.282, 10.818, -0.088], [-0.293, -0.088, 10.891]], "sites_fractional": [["Zr", 0.2168, 0.6709, 0.2667], ["O", 0.6882, 0.1154, 0.0635], ["Zr", 0.9013, 0.5863, 0.6831], ["O", 0.5855, 0.3567, 0.0535], ["O", 0.723, 0.2136, 0.5803], ["O", 0.955, 0.1341, 0.4902], ["Y", 0.9674, 0.4658, 0.224], ["Y", 0.6843, 0.2744, 0.2192], ["Zr", 0.3605, 0.2506, 0.6288], ["Zr", 0.8161, 0.719, 0.1227], ["Zr", 0.4545, 0.9397, 0.7369], ["Zr", 0.883, 0.8422, 0.8621], ["Zr", 0.4432, 0.453, 0.123], ["O", 0.6831, 0.5983, 0.0434], ["O", 0.8447, 0.8951, 0.5718], ["O", 0.3014, 0.8626, 0.6238], ["O", 0.6184, 0.8973, 0.459], ["O", 0.1378, 0.5459, 0.1394], ["Y", 0.0738, 0.9412, 0.1683], ["O", 0.1977, 0.7783, 0.1054], ["O", 0.1607, 0.8461, 0.3423], ["O", 0.9148, 0.5749, 0.0452], ["O", 0.593, 0.643, 0.453], ["O", 0.9421, 0.215, 0.7154], ["Zr", 0.2491, 0.1728, 0.9361], ["O", 0.2277, 0.2827, 0.7649], ["Zr", 0.1453, 0.8127, 0.7137], ["O", 0.9044, 0.8605, 0.2548], ["O", 0.0705, 0.2285, 0.9389], ["Zr", 0.5629, 0.1882, 0.9376], ["O", 0.8309, 0.6617, 0.5145], ["O", 0.4357, 0.0839, 0.5979], ["O", 0.6489, 0.5034, 0.808], ["O", 0.0859, 0.9288, 0.5585], ["O", 0.3066, 0.0168, 0.8354], ["Zr", 0.3162, 0.8825, 0.9848], ["O", 0.304, 0.6305, 0.4276], ["O", 0.5633, 0.8002, 0.6952], ["O", 0.4673, 0.3, 0.7935], ["O", 0.1537, 0.5003, 0.8794], ["Zr", 0.763, 0.4548, 0.9647], ["O", 0.4373, 0.5622, 0.9638], ["O", 0.0087, 0.4304, 0.6186], ["O", 0.7465, 0.8255, 0.9776], ["Y", 0.5898, 0.0927, 0.4625], ["O", 0.7645, 0.4541, 0.5906], ["O", 0.3354, 0.3633, 0.2617], ["Y", 0.437, 0.4888, 0.4185], ["O", 0.214, 0.0287, 0.0534], ["O", 0.9761, 0.803, 0.0294], ["Zr", 0.8857, 0.2875, 0.527], ["O", 0.046, 0.9367, 0.7898], ["O", 0.6741, 0.8238, 0.2051], ["O", 0.0661, 0.6139, 0.3564], ["O", 0.4196, 0.131, 0.0354], ["O", 0.8262, 0.6021, 0.2731], ["O", 0.0592, 0.6788, 0.6025], ["Zr", 0.255, 0.9698, 0.4741], ["O", 0.8194, 0.3683, 0.363], ["O", 0.8994, 0.4536, 0.8285], ["O", 0.4071, 0.6135, 0.2234], ["O", 0.7785, 0.7152, 0.7483], ["Zr", 0.0917, 0.6503, 0.9864], ["O", 0.4042, 0.9575, 0.3727], ["Zr", 0.7693, 0.9897, 0.1863], ["Zr", 0.3297, 0.4621, 0.8439], ["Zr", 0.3811, 0.0657, 0.2105], ["O", 0.5735, 0.0649, 0.8074], ["Y", 0.5948, 0.6947, 0.8816], ["Zr", 0.2101, 0.266, 0.3592], ["O", 0.7178, 0.2786, 0.8624], ["Y", 0.5139, 0.7926, 0.3027], ["O", 0.8388, 0.3385, 0.0934], ["Y", 0.9774, 0.7857, 0.4333], ["O", 0.2877, 0.3714, 0.4996], ["Y", 0.8682, 0.1622, 0.9473], ["O", 0.2149, 0.0898, 0.2843], ["O", 0.4611, 0.8395, 0.8978], ["Zr", 0.6448, 0.351, 0.6959], ["O", 0.4206, 0.8973, 0.1464], ["O", 0.512, 0.1727, 0.2918], ["O", 0.0668, 0.3569, 0.3655], ["O", 0.922, 0.0522, 0.1037], ["O", 0.3218, 0.3422, 0.0034], ["O", 0.3156, 0.528, 0.6813], ["Zr", 0.6899, 0.7794, 0.5734], ["O", 0.9981, 0.6956, 0.8168], ["O", 0.228, 0.1496, 0.5158], ["O", 0.7378, 0.1015, 0.3182], ["Zr", 0.9505, 0.0315, 0.6463], ["Zr", 0.7302, 0.5269, 0.4042], ["Y", 0.1651, 0.5271, 0.5274], ["O", 0.2213, 0.7525, 0.8753], ["O", 0.8406, 0.0107, 0.8086], ["O", 0.5873, 0.4445, 0.2913], ["O", 0.5111, 0.3423, 0.5582], ["Zr", 0.0496, 0.3516, 0.7979]]}, "run_times": ["r²SCAN and HSE06 on the channel's crystal in our DFT code (8 atoms): 44 s on 16 vCPUs (Intel Xeon).", "melt, quench and vibrations of the glass with PET-MAD, 6 runs (97 atoms): 1,928 to 1,986 s each on 4 vCPUs (AMD EPYC).", "r²SCAN relaxation of the glass in our DFT code, 6 runs (97 atoms): 87 to 364 s each on 16 vCPUs (AMD EPYC, Intel Xeon).", "levels of the glass in our DFT code, once with HSE06 and twice with dielectric-dependent PBE0, 6 runs (97 atoms): 186 to 723 s each on 16 vCPUs (AMD EPYC, Intel Xeon).", "melt and quench of the insulator on the channel with PET-MAD, 10 runs (218 atoms): 545 to 1,784 s each on 16 vCPUs (AMD EPYC, Intel Xeon).", "r²SCAN relaxation of the stack in our DFT code, 10 runs (218 atoms): 170 to 434 s each on 16 vCPUs (AMD EPYC, Intel Xeon)."]}